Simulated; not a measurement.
{"formula": "YbCl2", "space_group": "Pbca", "property": "relaxed structure and ground state", "method": {"name": "LDA", "program": "dft", "in_general": "The crystal is relaxed with density functional theory in a plane-wave PAW code, using LDA, the local density approximation, with spin. DFT starts from a learned potential's guess (PET-MAD or PET-OMat) where that lies near the starting structure, and from the starting structure too where the guess goes far. A few collinear magnetic orders are tried wherever a moment survives, and the relaxation keeps the starting symmetry unless such an order lowers it. All this is at 0 K, for perfectly ordered crystals, without zero-point energy, spin–orbit coupling, a Hubbard U or long-range dispersion forces.", "caveats": ["Its PAW files were made for PBE, and in tests two programs' LDA formation energies typically differed by 0.01 eV per atom, and by 0.02 in oxides."]}, "caution": "Some of these results are doubtful; see the notes after them.", "values": {"volume_Å3_per_atom": 22.51, "density_g_per_cm3": 6.0, "formation_energy_eV_per_atom": -2.502, "band_gap_eV": 1.21, "least_direct_gap_eV": 1.21, "magnetic_order": "none"}, "structure": {"cell": {"a": 6.438, "b": 12.496, "c": 6.716}, "sites": [["Yb", "8c", 0.2285, 0.1097, 0.0498], ["Cl", "8c", 0.0047, 0.0338, 0.733], ["Cl", "8c", 0.1542, 0.7037, 0.3914]], "relaxed_in": "LDA", "starting_structure": "a calculated one from the Materials Project", "before_relaxation": {"space_group": "Pbca", "cell": {"a": 6.635, "b": 13.047, "c": 6.851}, "sites": [["Yb", "8c", 0.2323, 0.1123, 0.0446], ["Cl", "8c", 0.0001, 0.0276, 0.7378], ["Cl", "8c", 0.1372, 0.7086, 0.379]]}}, "notes_on_the_results": {"notes": ["Relaxed YbCl₂: space group Pbca, 24 atoms in the primitive cell, 22.51 Å³ per atom, 6.00 g/cm³", "Neighbours: Yb has 7 Cl at 2.67 to 2.77 Å. Cl1 has 4 Yb (1 at 2.74, 1 at 2.76 and 2 at 2.77 Å). Cl2 has 3 Yb (1 at 2.67, 1 at 2.69 and 1 at 2.76 Å).", "DFT ends in this structure both from the starting structure and from a learned potential's guess.", "Formation energy: −2.502 eV per atom, from fcc Yb (space group Fm-3m) and Cl₂ molecules.", "Magnetism: no moments survive from a start with parallel spins.", "Band gap (LDA): 1.21 eV, direct, at Γ. The valence bands are as high at the zone-boundary point k = (0.5, 0, 0), to within 0.01 eV. But LDA puts ytterbium's filled 4f states too high, so the real gap may be much wider. Here k is in the reciprocal axes of the conventional cell."], "on_the_method": {"caveats": ["The valence bands are as high at the zone-boundary point k = (0.5, 0, 0), to within 0.01 eV. But LDA puts ytterbium's filled 4f states too high, so the real gap may be much wider."]}}, "run_times": {"this_calculation": ["LDA single point, 3 runs (24 atoms): from 20 s (72 k-points) to 51 s (18 k-points, spin-polarised) on 4 vCPUs (AMD EPYC), summing to 2.0 min.", "LDA relaxation (24 atoms, 36 k-points, 6 steps): 37 s on 16 vCPUs (AMD EPYC).", "LDA relaxation (24 atoms, 18 k-points, 5 steps): 54 s on 4 vCPUs (AMD EPYC).", "LDA single point with band energies, 2 runs (24 atoms, 18 k-points): 11 s (bands at 30 k-points) and 35 s (bands at 50 k-points) on 16 vCPUs.", "LDA single point with band energies (24 atoms, 18 k-points, bands at 7 k-points): 12 s on 4 vCPUs (AMD EPYC).", "Together these used 35 vCPU-minutes."]}}